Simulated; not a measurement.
{"film": "amorphous InGaZnO₄ (cooled at 270 K/ps)", "defect": "one H in an oxygen vacancy", "method": "Plane-wave PAW DFT in VASP 6.6.1, with the potentials In_d, Ga_d_GW, Zn, O and H, at 450 eV, in a periodic amorphous cell of about 72 metal atoms, made self-consistent at the one k-point (¼, ¼, ¼). Each run begins with a rough one in PBEsol, which in a charged cell gives a BRMIX warning, as it starts from neutral atoms. Every run is a single point at a structure that r²SCAN relaxed in our DFT code, in a cell that a learned potential had quenched. A defect's structure is a minimum from a search about one site. It needn't be the lowest there, nor its charge the stable one. The cell has one defect for about 100 O, and a uniform background cancels any charge. Its O are matched to the perfect film's by the least movement, which also names any vacant site, and a distance from the defect is from the nearest of that site and its H. r²SCAN and LAK are meta-GGAs, and HSE06 is a screened hybrid. A quadrupole coupling, as NMR sees it, is C_Q = eQV_zz/h, where V_zz is the largest principal value in size of the electric field gradient at the nucleus, with the atoms at rest and no spin. η is that tensor's asymmetry, from 0 to 1, and near 1 the sign of C_Q means little. Q is 2.85783 for ²H, −25.58 for ¹⁷O, 772 for ¹¹⁵In, 107 for ⁷¹Ga and 122 for ⁶⁷Zn, in mb (Pyykkö, Mol. Phys. 116, 1328, 2018), the last good to 8%. The cores are frozen, so their polarisation is left out. The atoms described are any H, any hydroxyl's O, the nearest metal to any H on metal and, where electrons are trapped, the nearby metal or pair of metals whose spheres gain most s electrons in r²SCAN. Beside an H, those must also match the metals that hold the electrons in our DFT code. If that leaves no O or no metal, the most changed one is added, which is that within 4 Å whose 1s level the defect moves most, up or down. In, Ga and Zn count as bonded to O within 2.65, 2.35 and 2.5 Å, and to H within 2.45, 2.2 and 2.25, and H to O within 1.3.", "film's_making": "The film is modelled by 8 cubic, periodic and stoichiometric cells of 168 atoms, with no surface and no hydrogen of their own. A learned potential cooled each from a melt, at 270 K/ps from 1,900 to 700 K, at no pressure. r²SCAN relaxed the cells to zero pressure, though a cube keeps a shear stress of about 1 GPa, and aged them: it put a vacancy (neutral, and +2) or a proton at each O, or a hydride beside each metal atom, relaxed, undid that and relaxed again, and kept any form that was over 0.04 eV lower with no O–O or metal–metal bond. A wider search can still find lower ones. A sputtered or ALD film isn't made so, and its structure may differ.", "known_errors": "Against PySCF's r²SCAN with all electrons in 11 small molecules, the gradients at In, Ga and Zn were on average 10 to 12% too small with the usual potentials, and 2 to 4% with semicore ones, which free the next s and p shells. With either they were about 4% too small at O, and 3% too large at H. In four cells of amorphous InGaZnO₄, semicore potentials raised In's by 10%, Ga's by 9% and Zn's by 4%. No value here is corrected for that. In five defects' cells with the usual potentials, a cutoff of 600 eV or four k-points moved an element's in r²SCAN by under 1% on average. No larger cell was tried, and no second code has repeated a film.", "lab_check": "Against seven measured couplings of Zn, Ga and O in crystalline oxides and hydroxides, r²SCAN's median miss was 20%, which misses our bar of 15%, LAK's 20% and HSE06's 18%. r²SCAN's were 20 to 26% too small at three Ga, 43% at the one Zn, and up to 17% too large at three O. With semicore potentials, which we tried afterwards, its median miss was 18%. We found none at In or H, or in a film.", "series": "Quadrupole couplings: single H atoms in oxygen vacancies in amorphous InGaZnO₄ (cooled at 270 K/ps)", "cell": {"name": "cell 7, site 145", "atoms_with_no_defect": "In24 Ga24 Zn24 O96", "side_Å": 12.9, "film's_density_g/cm³": 5.75}, "charge": "−1", "hydrogen_is": "H on metal", "metals_about_the_vacant_site_in_the_perfect_film": "In2GaZn", "atoms_within_4_Å_of_the_defect_or_described_below,_by_their_numbers_in_this_cell,_xyz_in_Å": "the vacant site: 0.91 1.09 -0.32; H 167: 0.00 0.00 0.00; Ga 26: 0.88 -0.66 -1.12; In 6: 2.06 1.59 1.09; Zn 63: 2.20 2.00 -1.53; O 157: 1.28 0.53 -2.50; In 9: -1.02 2.92 -0.33; O 89: -0.52 -1.62 -2.05; O 98: 0.68 3.44 0.95; O 95: -0.10 -1.33 2.33; O 109: -2.21 1.32 -1.00; O 165: 0.64 3.58 -1.64; O 120: 2.33 -1.60 -0.47; Zn 56: -1.94 -1.40 1.82; O 124: 0.70 1.40 2.71; In 10: -1.81 0.00 -2.59; O 135: -3.08 0.10 1.64; O 138: 3.68 0.04 1.59; Ga 31: 3.93 -0.78 -0.06; Ga 35: 1.30 4.69 -0.21; In 12: -0.83 -3.45 -0.73; O 74: 4.27 0.36 -1.47; Ga 43: 0.27 -0.08 3.64; O 156: -2.38 -2.80 0.47; Ga 42: -3.68 0.93 0.07; O 113: -1.76 2.94 1.80; O 103: 3.89 3.05 -2.06; O 150: 3.40 2.72 2.33; O 140: 0.54 -3.87 0.82", "about_this_form": ["In r²SCAN this form's highest filled level lies over the conduction edge or within 0.3 eV of it, so in a larger cell the band may take its electrons.", "Its H is bonded as at charge +1, and metals nearby trap the two further electrons. Except in Ga-rich films with no In, such forms nearly always lie over their site's form at +1 in HSE06, even with the Fermi level at the conduction edge."], "nuclei": [{"nucleus": "²H of atom 167", "is": "an H on metal", "neighbours_(and_how_many_O_each_metal_has)": "Ga at 1.57 Å (3 O); nearest O at 2.66 and 2.68 Å", "C_Q_MHz": {"r²SCAN": 0.072, "LAK": 0.075, "HSE06": 0.072}, "η": {"r²SCAN": 0.06, "LAK": 0.06, "HSE06": 0.06}}, {"nucleus": "¹⁷O of atom 138", "is": "the most changed O within 4 Å", "neighbours_(and_how_many_O_each_metal_has)": "Ga at 1.86 Å (4 O), In at 2.08 Å (5 O), Zn at 2.24 Å (6 O), In at 2.30 Å (4 O)", "from_the_defect_Å": 3.53, "in_the_perfect_film": "Ga at 1.86 Å (4 O), In at 2.12 Å (5 O), In at 2.15 Å (5 O), Zn at 2.42 Å (6 O)", "moved_from_there_Å": 0.16, "in_the_perfect_film_in_r²SCAN": {"C_Q_MHz": 3.5, "η": 0.38}, "C_Q_MHz": {"r²SCAN": -3.05, "LAK": -2.87, "HSE06": -3.26}, "η": {"r²SCAN": 0.34, "LAK": 0.32, "HSE06": 0.37}}, {"nucleus": "⁷¹Ga of atom 26", "is": "the nearest metal to an H on metal", "neighbours": "O at 1.85, 1.87 and 1.93 Å; H at 1.57 Å; nearest metal Zn at 3.00 Å", "from_the_defect_Å": 1.57, "in_the_perfect_film": "O at 1.83, 1.84, 1.85 and 1.88 Å; nearest metal Zn at 2.98 Å", "moved_from_there_Å": 0.19, "in_the_perfect_film_in_r²SCAN": {"C_Q_MHz": 14.4, "η": 0.51}, "C_Q_MHz": {"r²SCAN": 21.6, "LAK": 21.7, "HSE06": 22.1}, "η": {"r²SCAN": 0.86, "LAK": 0.85, "HSE06": 0.84}}, {"nucleus": "¹¹⁵In of atom 6", "is": "a metal with a share of the trapped electrons", "neighbours": "O at 2.12, 2.15, 2.30 and 2.31 Å; nearest metal Zn at 2.66 Å", "from_the_defect_Å": 1.88, "in_the_perfect_film": "O at 2.05, 2.08, 2.09, 2.15 and 2.20 Å; nearest metal Zn at 3.18 Å", "moved_from_there_Å": 0.32, "s_electrons_gained_in_r²SCAN": 0.17, "in_the_perfect_film_in_r²SCAN": {"C_Q_MHz": 186, "η": 0.95}, "C_Q_MHz": {"r²SCAN": -363, "LAK": -378, "HSE06": -389}, "η": {"r²SCAN": 0.4, "LAK": 0.37, "HSE06": 0.39}}, {"nucleus": "⁶⁷Zn of atom 63", "is": "a metal with a share of the trapped electrons", "neighbours": "O at 1.98, 2.05 and 2.23 Å; nearest metal In at 2.66 Å", "from_the_defect_Å": 1.99, "in_the_perfect_film": "O at 1.97, 2.06, 2.08, 2.11 and 2.28 Å; nearest metal Zn at 2.77 Å", "moved_from_there_Å": 0.67, "s_electrons_gained_in_r²SCAN": 0.08, "in_the_perfect_film_in_r²SCAN": {"C_Q_MHz": -15.4, "η": 0.45}, "C_Q_MHz": {"r²SCAN": 15.4, "LAK": 16.3, "HSE06": 16.5}, "η": {"r²SCAN": 0.77, "LAK": 0.64, "HSE06": 0.65}}], "other_atoms_within_4_Å": {"columns": "the atom (and its neighbours), its distance from the defect in Å, C_Q in MHz in the perfect film in r²SCAN, the same here in r²SCAN, LAK and HSE06, and η here in r²SCAN", "rows": ["O 157 (Ga2Zn) 2.28 4.55 4.66 4.36 4.85 0.94", "In 9 (5 O, was 6 O) 2.66 143 -143 -141 -151 0.71", "O 89 (In2Ga2, was In2Ga) 2.66 5.58 -2.27 -2.10 -2.45 0.78", "O 98 (In3Ga) 2.68 -2.65 2.98 2.92 3.18 0.43", "O 95 (InGaZn) 2.68 3.44 3.95 3.70 4.10 0.10", "O 109 (In2Ga) 2.76 6.02 6.50 6.02 6.76 0.11", "O 165 (InGa2Zn) 2.83 -2.03 1.93 1.88 2.06 0.58", "O 120 (Ga2Zn) 2.87 5.65 5.69 5.33 5.90 0.70", "Zn 56 (4 O) 3.01 24.4 23.9 24.3 24.4 0.85", "O 124 (In2Ga) 3.06 5.67 5.76 5.35 6.02 0.31", "In 10 (4 O) 3.15 189 121 119 128 0.88", "O 135 (InGaZn) 3.49 5.46 5.57 5.21 5.80 0.20", "Ga 31 (4 O) 3.56 12.0 9.8 9.7 9.9 0.21", "Ga 35 (4 O) 3.62 22.2 24.3 24.3 25.0 0.10", "In 12 (5 O) 3.62 222 271 268 286 0.96", "O 74 (Ga2Zn) 3.63 4.66 4.71 4.52 4.89 0.45", "Ga 43 (4 O) 3.65 -15.0 -15.1 -15.2 -15.7 0.21", "O 156 (InGaZn) 3.71 5.17 5.56 5.15 5.78 0.50", "Ga 42 (4 O) 3.79 -16.6 -16.0 -16.0 -16.9 0.70", "O 113 (In2Ga) 3.87 3.85 4.01 3.77 4.16 0.57", "O 103 (Ga2Zn2) 3.96 2.78 2.81 2.76 2.86 0.61", "O 150 (InZn3) 3.98 2.77 -2.78 -2.63 -2.83 0.51", "O 140 (In2Zn2) 4.00 -3.33 -3.48 -3.27 -3.69 0.47"]}, "run_times": ["r²SCAN ground state, with core levels and field gradients, in VASP, 2 runs (168 atoms): 680 to 793 s each on 16 vCPUs (AMD EPYC).", "LAK ground state, with core levels and field gradients, in VASP (168 atoms): 734 s on 16 vCPUs (AMD EPYC).", "HSE06 ground state, with core levels and field gradients, in VASP (168 atoms): 3,626 s on 16 vCPUs (AMD EPYC)."]}